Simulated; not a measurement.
{"property": "migration barrier of a dopant or an impurity", "host": "GeO2", "host_structure": "α-quartz", "guest": "La", "defect": "interstitial La", "charge": 3, "unpaired_electrons": 0, "choice_of_charge": "Only this charge was tried. It needn't be the stable one at a given Fermi level.", "definition": "The highest point of the lowest path that was found on which the guest can travel without end in at least one direction, counted from the defect's lowest form (a form is a relaxed local minimum), at a fixed charge and spin. As for diffusion in equilibrium, the path needn't pass through that form, though a guest that starts there has to get out of it first. The guest may take a host atom's site while that atom stays beside it (within 3.3 Å for the lowest form, unless the path has a lower one, and about 4.7 Å on the way, or 0.3 Å more in the larger cell). It leaves out the energy to form the defect, and any trapping at others.", "method": "Plane-wave PAW DFT in our DFT code, on the host's r²SCAN lattice, with the supercell fixed and all atoms free. Forms were relaxed from many starts and joined by climbing-image elastic bands, in r²SCAN at 420 eV, in 72 sites with one mean-value k-point. The search then went on from its low forms and hops in 243 sites with the Γ point. In all it took 135 relaxations and 110 bands in r²SCAN. r²SCAN's barrier is from single points on the deciding structures, at 520 eV with one mean-value k-point. HSE06's adds to each of those the change from r²SCAN to HSE06 in the 72-site cell, where both relaxed the forms and the bands. HSE06 had no search of its own. The barrier has no spin polarisation. Single points at 420 eV, with the searches' k-points, then tested the lowest form and the highest saddle against r²SCAN's triplet and, if that lay under 2.5 eV above, against a start with opposite spins. Warnings about magnetism can come from those. A charged cell has a uniform background, and no correction, which would nearly cancel in a barrier. There is no zero-point, thermal, spin–orbit or added dispersion term.", "known_errors": "Against measured barriers of interstitials, r²SCAN missed 13 in covalent semiconductors, mostly silicon, by 0.11 eV on average (at worst 0.75 too low); 5 of H, Li and He in TiO₂, SnO₂ and In₂O₃ by 0.42 eV on average (at worst 1.15 too low); and 10 loosely measured ones, most in nitrides, by 0.43 eV on average (at worst 1.15 too low). HSE06 did about as well. None was of a halogen or in HfO₂, ZrO₂ or Al₂O₃, and a measured barrier can include trapping or be along a harder direction. The search can miss a lower form or path. A second one, with other random starts and twice the effort, moved 3 of 97 barriers by over 0.1 eV. VASP, on the same structures, came within 0.02 eV of 18 r²SCAN barriers of closed-shell defects in hosts with a gap, on average, and 0.11 at worst.", "migration_barrier_eV": {"r2SCAN": 0.46, "HSE06": 0.5}, "r2SCAN_barrier_is_for_travel": "along [0 0 1]", "directions": {"about": "These are r²SCAN's as relaxed, and those by extent count from form A. Directions and planes are in the conventional cell, and stand for their equivalents, which together may span more dimensions than one path does. All but the lowest had a lighter search, and so are upper bounds.", "r2SCAN_barriers_by_extent_of_travel_eV": {"along [0 0 1]": 0.46, "in all three dimensions": 1.77}}, "path": {"about": "Structures and energies here are r²SCAN's as relaxed, before the final single points, and energies count from form A. A letter stands for all of a form's copies by symmetry, and a hop may be taken either way. Up to five of the lowest forms are listed, with those on the path. Other atoms than those named may lie well off their sites.", "forms": {"A": {"r2SCAN_energy_eV": 0.0, "is": "La between the sites. Nearest to the guest are 8 O at 2.33 to 2.67 Å."}, "B": {"r2SCAN_energy_eV": 0.1, "is": "La between the sites. Nearest to the guest are 1 O at 2.17 Å and 4 O at 2.39 to 2.69 Å."}, "C": {"r2SCAN_energy_eV": 0.2, "is": "La between the sites. Nearest to the guest are 1 O at 2.08 Å and 2 O at 2.47 to 2.56 Å."}, "D": {"r2SCAN_energy_eV": 0.4, "is": "La between the sites. Nearest to the guest are 1 O at 2.10 Å and 3 O at 2.42 to 2.57 Å."}, "E": {"r2SCAN_energy_eV": 1.23, "is": "La between the sites. Nearest to the guest are 4 O at 2.28 to 2.42 Å, 3 O at 2.64 to 2.79 Å and 1 Ge at 2.84 Å."}}, "hops": [{"hop": 1, "between": ["A", "A"], "largest_moves": "La by 2.2 Å", "r2SCAN_energies_along_it_eV": [0.0, 0.08, 0.29, 0.46, 0.29, 0.08, 0.0], "is_the_highest": true}], "a_sequence_of_hops_that_repeats": [1], "at_the_highest_saddle": "Nearest to the guest are 4 O at 2.32 to 2.38 Å and 2 O at 2.87 Å."}, "r2SCAN_as_relaxed_by_sites_in_the_supercell_eV": {"72": 0.49, "243": 0.46, "72, for the larger cell's form and saddle": 0.47}, "structures": {"about": "The cells are the host's r²SCAN ones. The atoms are those within 4.5 Å of the guest, in Å from it, as r²SCAN relaxed them. The saddle needn't lie beside the lowest form.", "space_group": "P3_121 (152)", "conventional_cell_ang": [[4.986, 0.0, 0.0], [-2.493, 4.318, 0.0], [0.0, 0.0, 5.677]], "supercell_ang": [[-7.48, 12.955, 0.0], [-7.48, -12.955, 0.0], [0.0, 8.637, 17.032]], "lowest_form": ["La 0.00 0.00 0.00", "O -1.89 -1.33 -0.31", "O 2.09 0.98 0.31", "O -1.46 -0.09 2.04", "O 0.81 1.22 -2.04", "O 1.64 -1.47 1.40", "O 0.46 -2.16 -1.41", "O -1.63 1.67 -1.30", "O -0.63 2.25 1.30", "Ge -2.88 -0.68 1.07", "Ge 2.03 2.15 -1.07", "Ge 3.03 -0.42 0.98", "Ge -1.15 -2.83 -0.98", "Ge -0.86 1.41 2.87", "Ge -0.79 1.45 -2.87", "O 0.77 1.08 3.38", "O -1.32 -0.13 -3.39", "O -3.69 0.68 0.42", "O 1.25 3.54 -0.42", "Ge -3.39 1.75 -0.95", "Ge 0.18 3.81 0.95", "O 3.81 -0.93 -0.45", "O -1.10 -3.77 0.45", "Ge 1.68 -2.71 2.75", "Ge 1.51 -2.81 -2.75"], "highest_saddle": ["La 0.00 0.00 0.00", "O 0.15 -2.26 -0.50", "O -2.03 -1.00 0.50", "O 0.51 1.96 -1.26", "O 1.44 1.42 1.26", "O 1.18 -1.10 2.38", "O -1.54 0.47 -2.38", "O 2.94 -0.54 0.39", "O -1.94 2.28 -0.39", "Ge -1.55 -2.68 0.00", "Ge 2.44 0.07 1.97", "Ge -1.16 2.15 -1.97", "Ge 1.58 2.74 0.00", "O -1.52 0.34 2.79", "O 1.06 -1.14 -2.80", "Ge 1.26 -2.65 -1.90", "Ge -2.92 -0.23 1.90", "O 3.15 0.45 -2.29", "O -1.19 2.96 2.29", "O -1.54 -3.48 1.49", "O -2.25 -3.07 -1.49", "O 2.86 -2.83 -1.29", "O -3.88 1.06 1.29", "Ge 2.15 -0.02 -3.65", "Ge -1.09 1.85 3.65", "O 3.17 2.81 -0.59", "O 0.85 4.16 0.59", "Ge 3.77 -2.06 0.00", "Ge -3.68 2.23 0.00"]}, "warnings_in_any_run_including_those_set_aside": {"cutoff_below_recommended": "The cutoff of 420 eV is below the recommended 500 eV.", "neb_end_point": "The last end point is at least 0.103 eV higher than another geometry on the same side of the energy maximum, so the barrier from this end point is underestimated.", "lost_moment": "An atom or the cell lost its initial magnetic moment."}, "run_times": ["a first look at one charge, with several r²SCAN relaxations side by side, in our DFT code (73 atoms): 159 s on 16 vCPUs (AMD EPYC).", "a stretch of the search, which is many r²SCAN relaxations and elastic bands, in our DFT code, 3 runs (73 to 244 atoms): 519 to 6,300 s each on 16 vCPUs (AMD EPYC).", "r²SCAN single point, in our DFT code, 2 runs (73 atoms): 16 to 19 s each on 16 vCPUs (AMD EPYC).", "r²SCAN single point, at the higher cutoff and on the finer mesh, in our DFT code, 3 runs (244 atoms): 68 to 74 s each on 16 vCPUs (AMD EPYC).", "relaxations in r²SCAN and then in HSE06, in our DFT code, 2 runs (73 atoms): 41 to 71 s each on 16 vCPUs (AMD EPYC).", "elastic bands in r²SCAN and then in HSE06, with their ends' relaxations, in our DFT code (73 atoms): 264 s on 16 vCPUs (AMD EPYC).", "HSE06 single point, in our DFT code (73 atoms): 47 s on 16 vCPUs (AMD EPYC).", "r²SCAN single points that test a closed shell against spin-polarised states, in our DFT code, 3 runs (73 to 244 atoms): 49 to 203 s each on 16 vCPUs (AMD EPYC)."]}